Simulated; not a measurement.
{"formula": "C11H8BrN3O", "space_group": "P-1", "property": "effective masses", "method": {"name": "r²SCAN+rVV10 without spin–orbit coupling or phonons, as the bare bands' conductivity masses, averaged over each edge's carriers at 300 K", "program": "The DFT code and BoltzTraP2 26.3.1", "known_error": "We have no test on crystals of molecules or on bands as narrow as its electrons', whose masses depend strongly on the functional, and whose real carriers often hop as small polarons."}, "notes": ["A carrier's mass is the harmonic mean over directions.", "The distance to the next band is the least at one k-point, among the states within 0.1 eV of the edge.", "Values are capped at 50 mₑ. A heavier mass is only rough, and the interpolation's noise can make it far too light.", "Coordinates of k are in the reciprocal axes of the conventional cell.", "The remaining notes are on the crystal's structure and ground state.", "In a crystal of molecules, the gap in r²SCAN+rVV10 was typically 35 to 45% narrower than by G₀W₀ in our tests."], "structure": {"cell": {"a": 5.802, "b": 7.176, "c": 13.268, "alpha": 101.83, "beta": 96.92, "gamma": 110.95}, "sites": [["C", "2i", 0.0274, 0.297, 0.1391], ["C", "2i", 0.0542, 0.8106, 0.2954], ["C", "2i", 0.0674, 0.2552, 0.5435], ["C", "2i", 0.1203, 0.8072, 0.3991], ["C", "2i", 0.1893, 0.7469, 0.7306], ["C", "2i", 0.1919, 0.7313, 0.929], ["C", "2i", 0.2022, 0.7598, 0.6202], ["C", "2i", 0.1973, 0.2486, 0.7508], ["C", "2i", 0.3197, 0.3119, 0.591], ["C", "2i", 0.385, 0.3088, 0.6943], ["C", "2i", 0.4081, 0.7727, 0.7985], ["H", "2i", 0.1625, 0.2798, 0.4002], ["H", "2i", 0.2035, 0.3251, 0.1123], ["H", "2i", 0.201, 0.8626, 0.2521], ["H", "2i", 0.1908, 0.7261, 1.0101], ["H", "2i", 0.3166, 0.858, 0.4356], ["H", "2i", 0.4648, 0.3553, 0.546], ["H", "2i", 0.4188, 0.6451, 0.2699], ["H", "2i", 0.4182, 0.2025, 0.2297], ["O", "2i", 0.3999, 0.7857, 0.5892], ["N", "2i", 0.0176, 0.2602, 0.4385], ["N", "2i", 0.0292, 0.2889, 0.2386], ["N", "2i", 0.41, 0.7655, 0.8981], ["Br", "2i", 0.2926, 0.2462, 0.8925]], "relaxed_in": "r²SCAN+rVV10", "starting_structure": "a measured one from the Crystallography Open Database"}, "values": {"electron_mass_mₑ": 6.0, "electron_masses_by_direction_mₑ": {"at 7° from c": 2.8, "at 14° from [110]": 8.2, "at 15° from [1−10]": "over 50"}, "electron_density_of_states_mass_mₑ": 8.3, "effective_density_of_conduction_states_at_300_K_per_cm3": 6e+20, "conduction_bottom_at": "zone-boundary point k = (0, 0.5, 0)", "distance_to_the_next_conduction_band_eV": 0.04, "hole_mass_mₑ": 2.9, "hole_masses_by_direction_mₑ": {"at 13° from the normal to the ab plane": 1.3, "at 2° from b": 4.1, "at 24° from a": 39}, "hole_density_of_states_mass_mₑ": 4.4, "effective_density_of_valence_states_at_300_K_per_cm3": 2.3e+20, "valence_top_at": "zone-boundary point k = (0, 0.5, −0.5)", "distance_to_the_next_valence_band_eV": 0.31}, "ground_state": {"method": "r²SCAN+rVV10", "program": "dft", "energy_above_hull_meV_per_atom": 286, "magnetic_order": "none"}, "notes_on_the_results": {"notes": ["Electrons, whose edge lies at the zone-boundary point k = (0, 0.5, 0): 2.78 mₑ at 7° from c, 8.21 at 14° from [110] and 62 at 15° from [1−10], with a harmonic mean of 6.03. Their density-of-states mass, with all bands and valleys, is 8.34 mₑ. At the edge's own wavevector, the next band lies 0.24 eV higher. Among the states within 0.1 eV of the edge, that vertical distance falls to about 0.04 eV."]}, "run_times": {"this_property": ["r²SCAN+rVV10 single point with band energies, 5 runs (48 atoms, 24 k-points): from 10 s (bands at 62 k-points) to 27 s (bands at 320 k-points) on 16 vCPUs (AMD EPYC), summing to 1.7 min.", "BoltzTraP2, band interpolation and Boltzmann transport (48 atoms, 4 bands, 503 irreducible k-points): 4 s on 4 vCPUs (Intel Xeon).", "Together these used 27 vCPU-minutes."]}}